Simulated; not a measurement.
{"material": "amorphous Mg₀.₆Zr₀.₄O₁.₄ on Ge₇Sn", "family": "amorphous insulators on silicon, germanium and other cubic channels", "design": {"channel": "Ge7Sn", "host": "Mg", "guest": "Zr", "share": 0.4, "nitrogen": 0}, "what": "one cell of amorphous Mg₀.₆Zr₀.₄O₁.₄", "formula": "Mg28Zr19O66", "method": "Quenched from the melt with the learned potential PET-MAD, which also gave the vibrations, and relaxed with its cell in r²SCAN (our DFT code). The gap with vibrations is from one snapshot, so its difference from the gap at rest is noisy. A gap is at Γ. It passes over one filled level for every 20 anions, and up to as many empty ones that are spread over fewer than ten atoms. The optical permittivity is from r²SCAN in VASP.", "check_against_measurements": {"summary": "This method failed its check, against internal photoemission from one group on 12 channels and photoemission from seven groups on silicon. Between channels, a change in the insulator's conduction edge over the channel's valence edge was 0.68 eV off (root mean square), where 0.5 was allowed and predicting no change gives 0.70. A change of insulator was 0.69 eV off for electrons, against 0.64, and 0.87 for holes, against 0.92. Without silica, both were about twice as far off as predicting no change. Against internal photoemission, the conduction edges of insulators other than silica lay 0.5 eV too low on silicon, on average, and 0.5 eV too high on germanium. Barriers for holes were 0.7 eV too high on average, and Al₂O₃'s and HfO₂'s on silicon 0.9 to 2.3 eV too high. Nine of the alloy channels weren't compared, SiGe among them. The channel's gap, which the barrier for electrons subtracts, is unchecked, as are the density, the permittivity and the bonds.", "properties": {}}, "caveats": ["By our own rule, a cell is partly crystallised if its cations' strongest Bragg peak is over half a perfect crystal's. Glassy ones have 0.15 to 0.4 of it, and some lie between.", "The hybrid's gaps of these glasses can miss those of real films by about 2 eV either way. Silica's is 9.9 eV against a measured 8.9 (Afanas'ev and Stesmans, 2000)."], "quench_ps": 14.4, "partly_crystallised": true, "density_g_cm3": 4.141, "optical_permittivity_zz": 3.611, "gap_ev": {"r2scan": 4.54, "hse06": 5.538, "dielectric_dependent_pbe0": 6.533, "dielectric_dependent_pbe0_with_vibrations": 6.258}, "cations": {"Mg": {"anions_around": 4.679, "median_bond_angstrom": 2.033}, "Zr": {"anions_around": 6.053, "median_bond_angstrom": 2.103}}, "largest_force_left_ev_angstrom": 0.042, "structure_from_learned_potential": {"lattice_angstrom": [[11.151, 0.0, 0.0], [0.0, 11.151, 0.0], [0.0, 0.0, 11.151]], "sites_fractional": [["Zr", 0.8904, 0.919, 0.2465], ["Mg", 0.3578, 0.0825, 0.2763], ["Mg", 0.5511, 0.8934, 0.8001], ["O", 0.097, 0.2492, 0.6948], ["O", 0.6407, 0.466, 0.5604], ["O", 0.0096, 0.3227, 0.9464], ["Zr", 0.5949, 0.2323, 0.3136], ["Zr", 0.6052, 0.7895, 0.4992], ["O", 0.7829, 0.994, 0.1127], ["Mg", 0.9404, 0.2539, 0.6174], ["O", 0.5445, 0.6659, 0.3647], ["O", 0.5242, 0.0591, 0.3214], ["Zr", 0.3236, 0.269, 0.0552], ["Zr", 0.5901, 0.215, 0.9397], ["Mg", 0.4083, 0.4296, 0.8579], ["O", 0.4699, 0.3623, 0.0096], ["O", 0.9287, 0.3602, 0.4678], ["O", 0.4975, 0.7712, 0.6596], ["O", 0.4184, 0.5998, 0.8901], ["O", 0.4747, 0.3576, 0.4198], ["O", 0.0129, 0.6342, 0.4848], ["O", 0.1697, 0.1581, 0.0558], ["Zr", 0.2198, 0.5758, 0.19], ["O", 0.1106, 0.3037, 0.3144], ["O", 0.682, 0.5903, 0.7917], ["O", 0.5257, 0.3073, 0.7863], ["O", 0.646, 0.3936, 0.2524], ["O", 0.3052, 0.141, 0.4275], ["Zr", 0.984, 0.723, 0.0499], ["Mg", 0.9768, 0.9716, 0.5511], ["O", 0.9947, 0.073, 0.2323], ["O", 0.2695, 0.3051, 0.8672], ["O", 0.2024, 0.0534, 0.7725], ["Zr", 0.9494, 0.2107, 0.3486], ["Mg", 0.3903, 0.1417, 0.7762], ["O", 0.1604, 0.474, 0.5671], ["O", 0.9547, 0.8642, 0.4113], ["Mg", 0.4809, 0.0467, 0.4932], ["Mg", 0.5948, 0.4365, 0.0968], ["Zr", 0.0978, 0.6373, 0.6654], ["Mg", 0.3173, 0.5441, 0.509], ["Mg", 0.7947, 0.1762, 0.1257], ["Zr", 0.2097, 0.1184, 0.5767], ["O", 0.1887, 0.8886, 0.9721], ["O", 0.9923, 0.0542, 0.8926], ["O", 0.9951, 0.8452, 0.6764], ["O", 0.4041, 0.4926, 0.6585], ["Mg", 0.6196, 0.9939, 0.1873], ["O", 0.1548, 0.5284, 0.7947], ["O", 0.6147, 0.1747, 0.1282], ["Mg", 0.8263, 0.9848, 0.9297], ["Mg", 0.8422, 0.7788, 0.7378], ["O", 0.8346, 0.758, 0.1544], ["O", 0.8633, 0.0931, 0.6352], ["O", 0.2127, 0.7756, 0.7546], ["Mg", 0.0861, 0.4851, 0.9502], ["Mg", 0.6206, 0.4989, 0.3894], ["O", 0.7775, 0.5845, 0.3224], ["Mg", 0.8442, 0.3085, 0.8901], ["Mg", 0.4948, 0.7, 0.0174], ["O", 0.5942, 0.1854, 0.5509], ["Mg", 0.748, 0.5483, 0.9481], ["O", 0.2029, 0.4128, 0.0908], ["O", 0.925, 0.6153, 0.7236], ["O", 0.4114, 0.1257, 0.9683], ["O", 0.1754, 0.9341, 0.5362], ["O", 0.9035, 0.3085, 0.1852], ["Zr", 0.7813, 0.5176, 0.664], ["O", 0.3862, 0.2437, 0.2202], ["Zr", 0.3202, 0.8448, 0.6114], ["O", 0.334, 0.2548, 0.6342], ["Mg", 0.117, 0.7837, 0.4273], ["Mg", 0.069, 0.2963, 0.1307], ["O", 0.5623, 0.0767, 0.8038], ["Zr", 0.0884, 0.9128, 0.8231], ["Zr", 0.0661, 0.4679, 0.4109], ["O", 0.8369, 0.359, 0.7223], ["O", 0.2401, 0.6974, 0.5379], ["Mg", 0.8719, 0.485, 0.1952], ["O", 0.3812, 0.0158, 0.6373], ["Mg", 0.1323, 0.9912, 0.1222], ["Mg", 0.5089, 0.6158, 0.741], ["O", 0.6287, 0.9561, 0.5546], ["Mg", 0.3022, 0.312, 0.358], ["O", 0.3807, 0.655, 0.1486], ["Mg", 0.2797, 0.7162, 0.9092], ["O", 0.038, 0.5494, 0.2442], ["O", 0.4221, 0.8607, 0.442], ["O", 0.439, 0.8372, 0.9199], ["O", 0.037, 0.852, 0.167], ["Mg", 0.3517, 0.9606, 0.0017], ["O", 0.0398, 0.132, 0.4924], ["O", 0.2214, 0.7341, 0.2947], ["Zr", 0.6951, 0.0711, 0.6712], ["O", 0.7675, 0.163, 0.3259], ["O", 0.7223, 0.8414, 0.3465], ["O", 0.3105, 0.9494, 0.1809], ["O", 0.9087, 0.5549, 0.0223], ["Zr", 0.6763, 0.7063, 0.2244], ["O", 0.9338, 0.8181, 0.9086], ["O", 0.7304, 0.9119, 0.7859], ["Mg", 0.8624, 0.7084, 0.4323], ["O", 0.5453, 0.832, 0.1622], ["O", 0.6365, 0.6069, 0.0719], ["Mg", 0.2184, 0.3824, 0.7041], ["O", 0.1489, 0.6425, 0.0234], ["O", 0.764, 0.1551, 0.9232], ["O", 0.2582, 0.4871, 0.3506], ["Zr", 0.3858, 0.8006, 0.2668], ["O", 0.7499, 0.7053, 0.5715], ["Zr", 0.1107, 0.1926, 0.8697], ["Zr", 0.5036, 0.339, 0.603], ["O", 0.7078, 0.3772, 0.9751]]}, "structure_after_r2scan": {"lattice_angstrom": [[11.116, 0.104, -0.077], [0.104, 11.162, -0.134], [-0.077, -0.134, 11.217]], "sites_fractional": [["Zr", 0.8905, 0.9204, 0.2468], ["Mg", 0.3558, 0.0815, 0.2764], ["Mg", 0.5608, 0.8944, 0.8012], ["O", 0.0952, 0.2506, 0.6957], ["O", 0.6448, 0.4566, 0.554], ["O", 0.008, 0.3228, 0.9459], ["Zr", 0.5854, 0.2369, 0.3089], ["Zr", 0.6057, 0.7873, 0.5003], ["O", 0.778, 0.9922, 0.1152], ["Mg", 0.9383, 0.2517, 0.6165], ["O", 0.5502, 0.6655, 0.3637], ["O", 0.5241, 0.0608, 0.3213], ["Zr", 0.3227, 0.268, 0.0541], ["Zr", 0.5897, 0.2148, 0.9407], ["Mg", 0.4091, 0.4271, 0.8585], ["O", 0.4667, 0.3622, 0.0115], ["O", 0.9281, 0.3674, 0.4723], ["O", 0.4994, 0.7724, 0.6605], ["O", 0.4199, 0.5976, 0.8917], ["O", 0.4645, 0.3383, 0.4256], ["O", 0.0156, 0.6409, 0.4831], ["O", 0.1691, 0.1585, 0.0543], ["Zr", 0.2208, 0.5747, 0.1937], ["O", 0.1073, 0.3058, 0.3154], ["O", 0.6831, 0.5877, 0.7885], ["O", 0.5209, 0.3036, 0.7873], ["O", 0.6262, 0.3988, 0.2533], ["O", 0.2957, 0.1383, 0.425], ["Zr", 0.9833, 0.7253, 0.0481], ["Mg", 0.9817, 0.9713, 0.552], ["O", 0.9884, 0.0771, 0.2291], ["O", 0.265, 0.3087, 0.8686], ["O", 0.201, 0.0515, 0.7709], ["Zr", 0.9468, 0.2164, 0.3486], ["Mg", 0.3958, 0.145, 0.7728], ["O", 0.1593, 0.4781, 0.5703], ["O", 0.9575, 0.8675, 0.4095], ["Mg", 0.4859, 0.0455, 0.4935], ["Mg", 0.5894, 0.4444, 0.0961], ["Zr", 0.0975, 0.6452, 0.6613], ["Mg", 0.317, 0.5429, 0.5124], ["Mg", 0.7925, 0.1761, 0.1294], ["Zr", 0.2094, 0.1212, 0.5759], ["O", 0.1871, 0.8914, 0.9713], ["O", 0.9926, 0.0555, 0.8912], ["O", 0.0005, 0.8348, 0.673], ["O", 0.4095, 0.4953, 0.6578], ["Mg", 0.6117, 0.9957, 0.1793], ["O", 0.1619, 0.5411, 0.8013], ["O", 0.6096, 0.1751, 0.1264], ["Mg", 0.8291, 0.9845, 0.9312], ["Mg", 0.8462, 0.7748, 0.7353], ["O", 0.8363, 0.7583, 0.1551], ["O", 0.8693, 0.0891, 0.6407], ["O", 0.2188, 0.776, 0.7544], ["Mg", 0.0827, 0.4831, 0.95], ["Mg", 0.6389, 0.506, 0.389], ["O", 0.784, 0.5832, 0.3172], ["Mg", 0.8413, 0.3065, 0.8929], ["Mg", 0.4901, 0.7036, 0.0189], ["O", 0.5969, 0.1812, 0.5636], ["Mg", 0.7447, 0.5478, 0.9467], ["O", 0.2003, 0.4114, 0.0932], ["O", 0.9287, 0.6085, 0.7175], ["O", 0.4088, 0.1253, 0.9632], ["O", 0.1735, 0.9359, 0.5391], ["O", 0.9011, 0.3131, 0.1847], ["Zr", 0.7828, 0.5119, 0.6618], ["O", 0.3814, 0.2407, 0.2197], ["Zr", 0.3223, 0.8476, 0.6128], ["O", 0.3311, 0.2571, 0.635], ["Mg", 0.1195, 0.7858, 0.4271], ["Mg", 0.0671, 0.2951, 0.1304], ["O", 0.5681, 0.0767, 0.805], ["Zr", 0.0911, 0.9128, 0.8235], ["Zr", 0.0643, 0.472, 0.412], ["O", 0.8333, 0.3539, 0.7252], ["O", 0.243, 0.7001, 0.5372], ["Mg", 0.8792, 0.4907, 0.1879], ["O", 0.3819, 0.0193, 0.6341], ["Mg", 0.1318, 0.9925, 0.1194], ["Mg", 0.5082, 0.6195, 0.7447], ["O", 0.6322, 0.9529, 0.557], ["Mg", 0.2953, 0.309, 0.358], ["O", 0.3823, 0.6505, 0.1519], ["Mg", 0.2603, 0.6741, 0.8931], ["O", 0.0397, 0.5512, 0.2462], ["O", 0.423, 0.861, 0.443], ["O", 0.461, 0.845, 0.9248], ["O", 0.0366, 0.8561, 0.1638], ["Mg", 0.3519, 0.9574, 0.9965], ["O", 0.0351, 0.1349, 0.4908], ["O", 0.2216, 0.7361, 0.2943], ["Zr", 0.7003, 0.0686, 0.674], ["O", 0.7644, 0.1753, 0.3248], ["O", 0.7272, 0.8359, 0.3534], ["O", 0.3119, 0.9474, 0.1788], ["O", 0.9089, 0.5565, 0.0179], ["Zr", 0.6782, 0.7082, 0.2248], ["O", 0.9379, 0.8172, 0.9056], ["O", 0.7382, 0.9109, 0.7846], ["Mg", 0.8627, 0.714, 0.4309], ["O", 0.5447, 0.831, 0.1689], ["O", 0.6365, 0.6105, 0.0708], ["Mg", 0.2132, 0.3839, 0.7065], ["O", 0.1469, 0.6394, 0.0283], ["O", 0.7658, 0.1549, 0.9319], ["O", 0.2565, 0.4869, 0.3539], ["Zr", 0.3857, 0.7996, 0.2676], ["O", 0.7507, 0.6981, 0.5693], ["Zr", 0.1109, 0.1919, 0.8677], ["Zr", 0.5052, 0.3374, 0.6029], ["O", 0.7032, 0.3791, 0.9755]]}, "run_times": ["r²SCAN and HSE06 on the channel's crystal in our DFT code (8 atoms): 55 s on 16 vCPUs (Intel Xeon).", "melt, quench and vibrations of the glass with PET-MAD, 6 runs (113 atoms): 1,947 to 2,046 s each on 4 vCPUs (AMD EPYC).", "r²SCAN relaxation of the glass in our DFT code, 6 runs (113 atoms): 136 to 338 s each on 16 vCPUs (AMD EPYC, Intel Xeon).", "levels of the glass in our DFT code, once with HSE06 and twice with dielectric-dependent PBE0, 6 runs (113 atoms): 216 to 600 s each on 16 vCPUs (AMD EPYC, Intel Xeon).", "melt and quench of the insulator on the channel with PET-MAD, 10 runs (248 atoms): 419 to 1,731 s each on 16 vCPUs (AMD EPYC, Intel Xeon).", "r²SCAN relaxation of the stack in our DFT code, 10 runs (248 atoms): 406 to 639 s each on 16 vCPUs (Intel Xeon)."]}